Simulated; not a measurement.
{"material": "amorphous La₂O₃", "defect": "Ru in place of La", "method": "These results are calculated by density functional theory, in the hybrid HSE06 unless a key names another functional. The film is modelled by 6 periodic cells, with no surface, which were chosen from 9 for a low energy and a wide gap. First the learned potential PET-MAD-S 1.6 quenched them from the melt at about 400 K/ps, with springs to keep hot anions from pairing. r²SCAN then aged each by keeping whichever of over 100 local disturbances lowered it, and r²SCAN+rVV10 relaxed it to zero stress. Plain r²SCAN then relaxed its atoms once more. Each site is a random La atom of a cell. The film only relaxes about the defect, and isn't melted or annealed with it, so an impurity that was there during growth may be bonded otherwise. Our plane-wave PAW DFT code relaxed each charge at fixed volume and spin, first in r²SCAN (500 eV) from distorted starts and from the neighbouring charges' structures, and then in HSE06 (450 eV) from the best of those, at Γ. Spin–orbit coupling and zero-point motion are left out. Charged cells have Kumagai and Oba's correction, and vertical levels that of Gake et al., both in our own code, with the film's dielectric constants from perturbation theory in r²SCAN, at Γ in one to three of its cells.", "known_error": "In our tests, mostly on vacancies, H and main-group guests in oxides and nitrides, a site's thermodynamic level in HSE06 moved by 0.05 eV in VASP at the same structures (root mean square), by 0.2 in a cell four times as large, and by 0.2 with 60% more starts, which moved a mean of six sites by 0.1. Most hardly moved, and a few by 1 eV or more. Those starts moved HSE06's vertical levels by 0.4 eV, and formation energies in both HSE06 and r²SCAN by 0.2, apart from two sites in Si₃N₄. Where we compared them, HSE06's gaps of such cells lay from about 1.5 eV under measured ones (SiO₂ and AlN) to about 1 over (Nb₂O₅), so whether a level near an edge is in a real film's gap isn't settled.", "check_against_measurements": "In HSE06, eleven vertical levels in amorphous oxides were 0.9 eV from measured absorption, photoemission and detrapping energies (root mean square), which misses our bar of 0.6, though an absorption also has the attraction that these leave out. The error in a change was 1.2 eV, against 2.1 for predicting none. HSE06's thermodynamic levels in two silicate glasses failed against redox potentials in melts: under 80% of pairs were in order, and changes were worse than predicting none. A melt compensates each charge and these cells don't, and the errors follow the defect's charge, by about 1 eV for each unit.", "definitions": "A level is the Fermi level at which two relaxed charges are equal in energy, whatever barrier lies between them. A vertical level keeps the atoms of its first charge, and has no attraction between electron and hole. Each method's edges are its own highest filled and lowest empty levels of the same cell with nothing added. They can be tail states, and they and the film's own traps can lie on the miscoordinated atoms that a fast quench leaves. U is the level at which a charge gains an electron less that at which it loses one. It is given only at sites where every carrier is on or beside the defect, and the spin on the Ru changes in both steps with no bond between anions made or broken, so its mean needn't be the difference of the mean levels. A carrier counts as spread if under about half of it lies in a sphere of 15 atoms' volume. So small a cell can't hold a shallow, hydrogen-like state. A state with no unpaired electron is spin-restricted. Each method has its own state of each charge, which is the lowest that it found, except that one with a spread carrier has to be 0.7 eV lower to count, and one with a carrier trapped elsewhere 0.5 eV. Charges that weren't tried can be lower, as the film itself can trap further carriers. A bond is any contact within 0.45 Å of the covalent radii's sum that no third atom bridges at over 80°. Formation energies have the Fermi level at the method's own valence edge, and exchange atoms with hcp Ru and double hcp La. They leave out what the glass itself gained, where undoing the defect shows a gain. If the Ru held all the change, its formal valence would be the charge plus 3.", "charges_tried": ["+3", "+2", "+1", "0", "−1"], "sites": 5, "further_sites_left_out_as_their_cells_began_to_crystallise_in_the_search": ["site 6 of 6"], "levels": [{"charges": "+3/+2", "above_valence_edge_in_hse06_ev": {"mean": 0.62, "standard_deviation": 0.32, "sites": 5}, "below_conduction_edge_in_hse06_ev": {"mean": 4.16, "standard_deviation": 0.37, "sites": 5}, "above_valence_edge_by_site_in_hse06_ev": [0.33, 0.33, 0.54, 1.03, 0.87], "above_valence_edge_in_r2scan_ev": {"mean": 0.21, "standard_deviation": 0.26, "sites": 5}}, {"charges": "+2/+1", "above_valence_edge_in_hse06_ev": {"mean": 2.03, "standard_deviation": 0.15, "sites": 5}, "below_conduction_edge_in_hse06_ev": {"mean": 2.75, "standard_deviation": 0.23, "sites": 5}, "above_valence_edge_by_site_in_hse06_ev": [1.9, 1.87, 2.2, 2.18, 2.02], "above_valence_edge_in_r2scan_ev": {"mean": 1.56, "standard_deviation": 0.15, "sites": 5}}, {"charges": "+1/0", "above_valence_edge_in_hse06_ev": {"mean": 2.38, "standard_deviation": 0.13, "sites": 5}, "below_conduction_edge_in_hse06_ev": {"mean": 2.4, "standard_deviation": 0.09, "sites": 5}, "above_valence_edge_by_site_in_hse06_ev": [2.56, 2.43, 2.39, 2.32, 2.22], "above_valence_edge_in_r2scan_ev": {"mean": 1.7, "standard_deviation": 0.13, "sites": 5}}, {"charges": "0/−1", "above_valence_edge_in_hse06_ev": {"mean": 2.97, "standard_deviation": 0.16, "sites": 5}, "below_conduction_edge_in_hse06_ev": {"mean": 1.81, "standard_deviation": 0.23, "sites": 5}, "above_valence_edge_by_site_in_hse06_ev": [2.9, 2.9, 2.87, 2.93, 3.26], "above_valence_edge_in_r2scan_ev": {"mean": 2.31, "standard_deviation": 0.17, "sites": 5}}], "vertical_levels": [{"from_charge": "+3", "to_charge": "+2", "above_valence_edge_in_hse06_ev": {"mean": 1.7, "standard_deviation": 0.42, "sites": 5}, "below_conduction_edge_in_hse06_ev": {"mean": 3.09, "standard_deviation": 0.47, "sites": 5}, "above_valence_edge_by_site_in_hse06_ev": [1.35, 1.32, 1.51, 2.14, 2.15]}, {"from_charge": "+2", "to_charge": "+3", "above_valence_edge_in_hse06_ev": {"mean": -0.27, "standard_deviation": 0.17, "sites": 4}, "below_conduction_edge_in_hse06_ev": {"mean": 5.05, "standard_deviation": 0.25, "sites": 4}, "above_valence_edge_by_site_in_hse06_ev": [-0.49, null, -0.25, -0.09, -0.26], "notes_on_hse06": ["At 4 of the 5 sites it lies within the valence band.", "At 1 of the 5 sites there is no value, as a carrier lay away from the defect, the orbital nearest the gap wasn't the defect's, the changed state wasn't found on it, or a calculation failed. The mean leaves such sites out."]}, {"from_charge": "+2", "to_charge": "+1", "above_valence_edge_in_hse06_ev": {"mean": 3.0, "standard_deviation": 0.18, "sites": 5}, "below_conduction_edge_in_hse06_ev": {"mean": 1.78, "standard_deviation": 0.27, "sites": 5}, "above_valence_edge_by_site_in_hse06_ev": [2.79, 2.87, 3.22, 3.13, 3.0]}, {"from_charge": "+1", "to_charge": "+2", "above_valence_edge_in_hse06_ev": {"mean": 1.06, "standard_deviation": 0.12, "sites": 5}, "below_conduction_edge_in_hse06_ev": {"mean": 3.73, "standard_deviation": 0.17, "sites": 5}, "above_valence_edge_by_site_in_hse06_ev": [1.05, 0.89, 1.09, 1.21, 1.05]}, {"from_charge": "+1", "to_charge": "0", "above_valence_edge_in_hse06_ev": {"mean": 3.74, "standard_deviation": 0.13, "sites": 5}, "below_conduction_edge_in_hse06_ev": {"mean": 1.04, "standard_deviation": 0.21, "sites": 5}, "above_valence_edge_by_site_in_hse06_ev": [3.73, 3.53, 3.8, 3.74, 3.9]}, {"from_charge": "0", "to_charge": "+1", "above_valence_edge_in_hse06_ev": {"mean": 0.57, "standard_deviation": 0.14, "sites": 5}, "below_conduction_edge_in_hse06_ev": {"mean": 4.21, "standard_deviation": 0.22, "sites": 5}, "above_valence_edge_by_site_in_hse06_ev": [0.49, 0.54, 0.58, 0.45, 0.82]}, {"from_charge": "0", "to_charge": "−1", "above_valence_edge_in_hse06_ev": {"mean": 3.98, "standard_deviation": 0.16, "sites": 5}, "below_conduction_edge_in_hse06_ev": {"mean": 0.81, "standard_deviation": 0.24, "sites": 5}, "above_valence_edge_by_site_in_hse06_ev": [3.83, 3.84, 3.98, 4.01, 4.22]}, {"from_charge": "−1", "to_charge": "0", "above_valence_edge_in_hse06_ev": {"mean": 1.9, "standard_deviation": 0.19, "sites": 5}, "below_conduction_edge_in_hse06_ev": {"mean": 2.89, "standard_deviation": 0.24, "sites": 5}, "above_valence_edge_by_site_in_hse06_ev": [1.92, 1.74, 1.77, 1.83, 2.22]}], "u_by_charge_in_hse06_ev": {"+2": {"mean": 1.41, "standard_deviation": 0.24, "sites": 5}, "+1": {"mean": 0.35, "standard_deviation": 0.24, "sites": 5}, "0": {"mean": 0.59, "standard_deviation": 0.27, "sites": 5}}, "states_in_hse06": [{"charge": "+3", "sites_by_where_its_carriers_lie": {"on or beside the defect": 5}, "sites_where_it_is_the_lowest_of_the_charges_tried_somewhere_in_the_gap": 5, "sites_by_unpaired_electrons": {"2": 5}, "sites_by_element_with_most_spin": {"Ru": 5}, "spin_on_the_added_Ru_where_the_state_has_unpaired_electrons": {"mean": 1.33, "standard_deviation": 0.04, "sites": 5}, "bonds_of_the_added_Ru": {"O": {"mean_number": 5.8, "mean_length_angstrom": 1.9}}, "formation_energy_in_r2scan_ev": {"mean": 2.81, "standard_deviation": 0.27, "sites": 5}}, {"charge": "+2", "sites_by_where_its_carriers_lie": {"on or beside the defect": 5}, "sites_where_it_is_the_lowest_of_the_charges_tried_somewhere_in_the_gap": 5, "sites_by_unpaired_electrons": {"3": 5}, "sites_by_element_with_most_spin": {"Ru": 5}, "spin_on_the_added_Ru_where_the_state_has_unpaired_electrons": {"mean": 2.03, "standard_deviation": 0.05, "sites": 5}, "bonds_of_the_added_Ru": {"O": {"mean_number": 5.8, "mean_length_angstrom": 1.95}}, "formation_energy_in_r2scan_ev": {"mean": 3.02, "standard_deviation": 0.4, "sites": 5}}, {"charge": "+1", "sites_by_where_its_carriers_lie": {"on or beside the defect": 5}, "sites_where_it_is_the_lowest_of_the_charges_tried_somewhere_in_the_gap": 5, "sites_by_unpaired_electrons": {"2": 5}, "sites_by_element_with_most_spin": {"Ru": 5}, "spin_on_the_added_Ru_where_the_state_has_unpaired_electrons": {"mean": 1.47, "standard_deviation": 0.04, "sites": 5}, "bonds_of_the_added_Ru": {"O": {"mean_number": 5.8, "mean_length_angstrom": 2.02}}, "formation_energy_in_r2scan_ev": {"mean": 4.58, "standard_deviation": 0.52, "sites": 5}}, {"charge": "0", "sites_by_where_its_carriers_lie": {"on or beside the defect": 5}, "sites_where_it_is_the_lowest_of_the_charges_tried_somewhere_in_the_gap": 5, "sites_by_unpaired_electrons": {"3": 5}, "sites_by_element_with_most_spin": {"Ru": 5}, "spin_on_the_added_Ru_where_the_state_has_unpaired_electrons": {"mean": 2.27, "standard_deviation": 0.05, "sites": 5}, "bonds_of_the_added_Ru": {"O": {"mean_number": 4.0, "mean_length_angstrom": 1.96}}, "formation_energy_in_r2scan_ev": {"mean": 6.28, "standard_deviation": 0.46, "sites": 5}}, {"charge": "−1", "sites_by_where_its_carriers_lie": {"on or beside the defect": 5}, "sites_where_it_is_the_lowest_of_the_charges_tried_somewhere_in_the_gap": 5, "sites_by_unpaired_electrons": {"2": 5}, "sites_by_element_with_most_spin": {"Ru": 5}, "spin_on_the_added_Ru_where_the_state_has_unpaired_electrons": {"mean": 1.64, "standard_deviation": 0.06, "sites": 5}, "bonds_of_the_added_Ru": {"O": {"mean_number": 4.0, "mean_length_angstrom": 2.03}}, "formation_energy_in_r2scan_ev": {"mean": 8.59, "standard_deviation": 0.52, "sites": 5}}], "film": {"cells": 6, "atoms_in_a_cell": {"La": 42, "O": 63}, "atoms_of_all_its_cells_by_number_of_bonds_in_r2scan": {"La": {"5": 21, "6": 139, "7": 86, "8": 6}, "O": {"3": 15, "4": 277, "5": 82, "6": 4}}, "density_in_r2scan_rvv10_g_per_cm3": 6.2, "static_dielectric_constant_in_r2scan": 27.33, "electronic_dielectric_constant_in_r2scan": 4.31, "gap_in_hse06_ev": 4.76, "gap_in_r2scan_ev": 3.74, "cells_found_to_trap_one_hole_stably_with_nothing_added_in_hse06": "6 of 6", "level_of_that_hole_above_valence_edge_in_hse06_ev": {"mean": 0.87, "standard_deviation": 0.08, "sites": 6}, "cells_found_to_trap_one_electron_stably_with_nothing_added_in_hse06": "6 of 6", "level_of_that_electron_above_valence_edge_in_hse06_ev": {"mean": 4.09, "standard_deviation": 0.18, "sites": 6}}, "run_times": ["a batch of r²SCAN relaxations in our DFT code, 174 runs (105 atoms): 15 to 868 s each on 16 vCPUs (AMD EPYC, Intel Xeon).", "a batch of HSE06 relaxations in our DFT code, 55 runs (105 atoms): 57 to 1,478 s each on 16 vCPUs (AMD EPYC, Intel Xeon).", "a batch of HSE06 single points in our DFT code, 6 runs (105 atoms): 915 to 1,328 s each on 16 vCPUs (AMD EPYC)."]}